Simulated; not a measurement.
{"formula": "Li2LaCeO2Se2", "space_group": "P4mm", "property": "effective masses", "method": {"name": "r²SCAN without spin–orbit coupling or phonons, as the bare bands' conductivity masses, averaged over each edge's carriers at 300 K", "program": "The DFT code and BoltzTraP2 26.3.1"}, "notes": ["A carrier's mass is the harmonic mean over directions.", "The distance to the next band is the least at one k-point, among the states within 0.1 eV of the edge.", "The masses are averaged over magnetic domains.", "The moments are held in their order, which a real crystal may have lost at 300 K. Another order, even of nearly the same energy, can halve or double a heavy mass.", "Values are capped at 50 mₑ. A heavier mass is only rough, and the interpolation's noise can make it far too light.", "The magnetic cell is 4 times as large as the crystal's primitive cell. That folds the bands, so the next band can be the same one, brought from another wavevector.", "The remaining notes are on the crystal's structure and ground state.", "r²SCAN leaves the 4f electron of trivalent Ce at the Fermi level, which can make an insulator a metal. A partly filled 4f shell has several states in r²SCAN, and a calculation can end in one that is up to 0.1 eV per atom above the lowest.", "r²SCAN can choose the wrong magnetic order, or give one to a crystal that really has none."], "caution": "Some of these results are doubtful; see the notes after them.", "structure": {"cell": {"a": 4.072, "c": 9.053}, "sites": [["Li", "2c", 0.5, 0, 0], ["La", "1a", 0, 0, 0.3679], ["Ce", "1b", 0.5, 0.5, 0.6347], ["O", "2c", 0.5, 0, 0.5037], ["Se", "1a", 0, 0, 0.8306], ["Se", "1b", 0.5, 0.5, 0.1714]], "relaxed_in": "r²SCAN", "starting_structure": "a calculated one from the Open Quantum Materials Database"}, "values": {"electron_mass_mₑ": 6.7, "electron_masses_by_direction_mₑ": {"in the ab plane": 4.5, "along c": "over 50"}, "electron_density_of_states_mass_mₑ": 6.1, "effective_density_of_conduction_states_at_300_K_per_cm3": 3.8e+20, "distance_to_the_next_conduction_band_of_its_spin_eV": 0.0, "hole_mass_mₑ": "over 50", "hole_masses_by_direction_mₑ": {"in the ab plane": "over 50", "along c": "over 50"}, "hole_density_of_states_mass_mₑ": 15, "effective_density_of_valence_states_at_300_K_per_cm3": 1.5e+21, "distance_to_the_next_valence_band_of_its_spin_eV": 0.03}, "ground_state": {"method": "r²SCAN", "program": "dft", "energy_above_hull_meV_per_atom": 0, "magnetic_order": "antiferromagnetic", "kind_of_order_is_decided_in_this_method": false}, "notes_on_the_results": {"notes": ["Electrons: 4.47 mₑ in the ab plane and 350 along c, with a harmonic mean of 6.67. Their density-of-states mass, with all bands and valleys, is 6.07 mₑ. At the edge's own wavevector, the next band of its spin lies 0.13 eV higher. Among the states within 0.1 eV of the edge, that vertical distance falls to zero.", "Holes: 86 mₑ in the ab plane and 96 along c, with a harmonic mean of 89. Their density-of-states mass, with all bands and valleys, is 15.4 mₑ. At the edge's own wavevector, the next band of its spin lies 0.09 eV lower. Among the states within 0.1 eV of the edge, that vertical distance falls to about 0.03 eV.", "The gap of these bands, 0.82 eV, is well under HSE06's, 2.97, so their edges may be other states than the real ones, or have other shapes.", "The conduction band may be cerium's 4f, which r²SCAN misplaces.", "The remaining notes are on the crystal's structure and ground state.", "The magnetic order is undecided, since the states that were compared may fill their orbitals differently.", "In its magnetic order, a distortion shifts atoms by up to 0.01 Å, which is averaged out in the structure that is given.", "Beside the open 4f shell of trivalent Ce, the gap in r²SCAN usually opens at the 4f levels, and one of this size was typically a third of HSE06's in our tests."], "on_the_method": {"known_error": "We have no test on magnets or on bands as narrow as its electrons' and holes', whose masses depend strongly on the functional, and whose real carriers often hop as small polarons."}}, "run_times": {"this_property": ["r²SCAN single point with band energies, 4 runs (32 atoms, 72 k-points, spin-polarised): from 10 min (bands at 82 k-points) to 22 min (bands at 320 k-points) on 16 vCPUs (AMD EPYC), summing to 64 min.", "BoltzTraP2, band interpolation and Boltzmann transport (32 atoms, 18 bands, 78 irreducible k-points): 4 s on 4 vCPUs (AMD EPYC).", "Together these used 17 vCPU-hours."]}}